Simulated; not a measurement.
{"formula": "ScZr5P6", "space_group": "C2/m", "property": "optical response and colour of a metal", "method": {"name": "r²SCAN", "program": "dft", "known_error": "In our tests on 21 metals, its reflectance near 633 nm missed the measured one by 4 percentage points in the median, but by 19 to 28 in copper, TiN and AuAl₂, and in an earlier test by 38 in VN."}, "notes": ["The spectrum is that of independent particles, without local fields or spin–orbit coupling. The free electrons' damping isn't calculated, but taken as 0.1 eV. The transitions between bands are smeared by 0.1 eV, and their lifetimes, which would smooth peaks and dips, are left out.", "A reflectance is a flat surface's at normal incidence, and the colour is that of its mirror reflection in daylight. They and ε are means over polarisations. The film is free-standing and has that mean ε, and the sunlight is AM1.5G. The sphere is far smaller than the wavelength, and a value for a range is a mean over photon energy. The dip is the lowest clear local minimum from 390 to 750 nm, and its place is only rough.", "The lowest plasmon is taken as the first energy at which ε₁ rises through zero with an ε₂ under 2, or under 5 if that zero is sharp. The strongest peak of energy loss can lie far higher. Over 8 eV ε₁ often grazes zero, so the plasmon can be many eV wide, and another zero could have counted. Its energy hasn't been tested against measurement."], "values": {"unscreened_plasma_energy_of_free_electrons_eV": 5.19, "least_unscreened_plasma_energy_over_polarisations_eV": 4.7, "polarisation_of_plasmon_and_onset": "in the direction in which the crystal conducts best", "lowest_plasmon_eV": 18.61, "interband_onset_eV": null, "reflectance_percent": {"450 nm": 38, "550 nm": 35, "633 nm": 35, "650 nm": 35}, "permittivity_at_633_nm": {"ε1": 1.6, "ε2": 7.8}, "dip_in_reflectance": {"wavelength_nm": 600, "reflectance_percent": 34}, "interband_ε2": {"0.5 eV": 42, "0.75 eV": 16, "1 eV": 11, "1.25 eV": 8.4, "1.5 eV": 6.7, "2 eV": 7.6, "3 eV": 11, "5 eV": 9.4}, "colour_CIELAB": {"L*": 66, "a*": 0, "b*": -4, "C*": 4}, "sunlight_absorbed_by_an_opaque_piece_percent": 44, "daylight_through_a_10_nm_film_percent": 43, "width_of_hyperbolic_range_eV": 0.0, "absorption_of_a_small_sphere_in_water_um2_per_um3": {"400 to 700 nm": 18, "700 to 1350 nm": 11}, "mean_interband_ε2_from_800_to_2500_nm": 14}, "structure": {"cell": {"a": 6.481, "b": 11.227, "c": 6.48, "beta": 109.46}, "sites": [["Sc", "2a", 0, 0, 0], ["Zr", "2d", 0, 0.5, 0.5], ["Zr", "4g", 0, 0.3333, 0], ["Zr", "4h", 0, 0.1657, 0.5], ["P", "4i", 0.249, 0, 0.7522], ["P", "8j", 0.2492, 0.1659, 0.2499]], "relaxed_in": "r²SCAN", "starting_structure": "a calculated one from the Alexandria database"}, "ground_state": {"method": "r²SCAN", "program": "dft", "energy_above_hull_meV_per_atom": 28, "magnetic_order": "none"}, "notes_on_the_results": {"notes": ["The free electrons' plasma energy is 5.19 eV (5.4 at 55° from c, 5.4 along b and 4.7 at 35° from a). The plasmon is given for light polarised in the direction in which the crystal conducts best. That polarisation's ε₁ first rises through zero at 1.82 eV, but with an ε₂ of 7.4 that is too damped to count as a plasmon. The lowest zero that is sharp, or has little loss, is the plasmon at 18.61 eV.", "Up to 8 eV, the mean ε₂ of the transitions between bands has local peaks of 11 at 3.7 eV and 9.2 at 6.9 eV. For light polarised in the direction in which the crystal conducts best, the ε₂ of the transitions between bands is already over 1 at 0.3 eV, the lowest energy that is looked at, so no onset is given. A clear window, in which it stays under 1 just above the plasmon, is looked for only where the plasmon lies under 5 eV.", "Between 0.5 and 5 eV, a small sphere of it in water absorbs with its most prominent peak at 1.68 eV, where its cross-section for each volume is 25 μm² per μm³ and ε is −3.0 + 7.2i for the polarisation that absorbs most. By 5 eV that cross-section has risen further, to 45. The sphere's plasmon needs ε₁ near −3.5 and a small ε₂."]}, "run_times": {"this_property": ["r²SCAN single point with independent-particle optics (12 atoms, 288 k-points, 149 bands, k·p interpolation between the k-points): 62 s on 16 vCPUs (AMD EPYC)."]}}